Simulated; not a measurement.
{"formula": "VPd3", "space_group": "Pm-3m", "property": "relaxed structure and formation energy", "method": {"name": "r²SCAN", "program": "dft", "known_error": "On magnetic metals in our tests, it missed measured formation enthalpies by 0.08 eV per atom and volumes by 2% on average."}, "notes": ["A learned potential took the relaxation's first steps, and DFT finished it. No distortion of lower symmetry was looked for, except any that an order of spins or orbitals brings, so the crystal may be unstable against one.", "The hull is built from a list of measured and predicted phases of these elements, in the same method. Most of those were relaxed by a learned potential and then loosely by DFT, which in a few left the potential's cell as it was.", "In our tests the cohesive energies of 22 transition metals missed by 0.4 eV per atom on average, and a compound carries its elements' errors in proportion.", "The states at the Fermi level are averaged over about 0.1 eV.", "The formation energy is relative to bcc V and fcc Pd (ferromagnetic in r²SCAN, unlike the real metal; the moments lower it by about 10 meV per atom).", "r²SCAN can give a metal moments that are too large, or that the real one lacks, and can choose the wrong order."], "values": {"formation_energy_eV_per_atom": -0.276, "energy_above_hull_meV_per_atom": 0, "cohesive_energy_eV_per_atom": 4.52, "band_gap_eV": 0.0, "states_at_fermi_level_per_eV_per_atom": 0.94, "unenhanced_sommerfeld_coefficient_mJ_per_K2_per_mol_of_atoms": 2.23, "density_g_per_cm3": 10.53, "volume_Å3_per_atom": 14.59, "magnetic_order": "antiferromagnetic", "kind_of_order_is_decided_in_this_method": true, "net_moment_μB_per_formula_unit": 0.0, "dimensions_of_bonding": 3, "is_polar": false, "nearest_neighbours_Å": {"V–Pd": 2.74}, "neighbours": {"V": "12 Pd at 2.74 Å [cuboctahedron]", "Pd": "4 V at 2.74 Å and 8 Pd at 2.74 Å [cuboctahedron]"}, "shortest_distances_of_other_pairs_Å": {"V–V": 3.88}, "lowest_mixture_of_other_formulas": [{"formula": "VPd5", "space_group": "Cmmm", "share_of_atoms": 0.5, "formation_energy_eV_per_atom": -0.224, "structure_is_from": "Alexandria"}, {"formula": "VPd2", "space_group": "Immm", "share_of_atoms": 0.5, "formation_energy_eV_per_atom": -0.314, "structure_is_from": "the Materials Project"}], "energy_above_that_mixture_meV_per_atom": -7}, "measured": ["Measured on VPd3 (I4/mmm): volume 14.34 Å³/atom (diffraction)."], "structure": {"cell": {"a": 3.879}, "sites": [["V", "1a", 0, 0, 0], ["Pd", "3c", 0, 0.5, 0.5]], "relaxed_in": "r²SCAN", "before_relaxation": {"source": "a calculated one from the Materials Project", "space_group": "Pm-3m", "cell": {"a": 3.887}, "sites": [["V", "1a", 0, 0, 0], ["Pd", "3c", 0, 0.5, 0.5]]}}, "notes_on_the_results": {"notes": ["Another structure of this formula, a measured one (COD 2311010) in space group I4/mmm, lies 2 meV per atom below the crystal, which counts as a tie, and has nearly the same volume.", "The relaxed crystal is itself among the listed phases, one from the Materials Project, and the Materials Project or the COD lists a sample in its space group."]}, "run_times": {"relaxation_and_ground_state": ["r²SCAN single point, 8 runs: from 4 s (4 atoms, 256 k-points, spin-polarised) to 45 s (8 atoms, 9×9×9 k-mesh, spin-polarised) on 4 vCPUs, summing to 2.2 min.", "r²SCAN relaxation (4 atoms, 686 k-points, spin-polarised, 4 steps): 14 s on 4 vCPUs (AMD EPYC).", "r²SCAN relaxation (4 atoms, 3,456 k-points, spin-polarised, 4 steps): 16 s on 16 vCPUs (AMD EPYC).", "r²SCAN single point with band energies (8 atoms, 9×9×9 k-mesh, bands at 72 k-points, spin-polarised): 35 s on 4 vCPUs (AMD EPYC).", "Together these used 16 vCPU-minutes."]}}